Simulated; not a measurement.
{"property": "binding of a point defect to a dislocation", "host": "GaAs", "host_structure": "zinc-blende", "dislocation": "30° Shockley partial", "burgers_vector": "1/6⟨112⟩, 2.31 Å long", "line": "⟨110⟩", "glide_plane": "{111}", "core": "Ga core", "form": "glide set, with its core atoms paired along the line", "defect": "interstitial H", "series": ["Interstitials at the 30° Shockley partial (Ga core) in GaAs, by defect", "Interstitial H at the dislocations of GaAs, by dislocation"], "definition": "The defect's energy in the perfect crystal less that at its best place found at the core, each over the same cell without it, so that a positive value means attraction. The defect is defined by the atoms added and removed, and may take any shape. The main value has the Fermi level at the middle of each method's own gap, and on each side the charge that HSE06 makes stable there, among those found. The cores' own bands keep their filling.", "cell": "A periodic cell of 576 atoms, 16.0 Å long along the line, has two straight dislocations of opposite sign, joined by a ribbon of intrinsic stacking fault. Each lies 19 Å from the nearest other, and the cell was strained to cancel its mean stress, except along the line. The two cores are chemically unlike, and can carry opposite charges, which shifts each one's electrostatic potential. One dislocation takes the defect.", "method": "Plane-wave PAW DFT in our DFT code, at 0 K, with no vibrations or spin–orbit coupling. Every run has a cutoff of 330 eV (the middle of its fade, and below the program's default for many elements), with our DFT code's larger frozen core for As, and Gaussian smearing of 0.01 eV. r²SCAN relaxed the structures, at its own lattice. The values in HSE06 and a dielectric-dependent r²SCAN hybrid (8.6% exact exchange, which is 1/ε∞ in r²SCAN) are single points on those. Each supercell's energy follows our DFT code's search for lower electronic states, magnetic ones included. The reference is a perfect supercell of 576 atoms with the same length along the line. Forces are under 0.02 eV/Å, at the k-point (¼, ¼, ¼). Charged cells have Kumagai and Oba's correction, with r²SCAN's static permittivity (a mean of 13.7), and the two cells are aligned by the potential at the atoms farthest from the cores. A charge counts only where our own test finds its carriers bound to the defect, and not spread through the cell or along a core. A carrier that only a hybrid's own relaxation would trap is missed.", "search": "At the core the learned potential PET-MAD made 96 relaxations, from unlike hollows and other places and from random leaps. At each charge of the main search another learned potential relaxed 76 starts. DFT relaxed 11 structures: the lowest of those, and at other charges its own lowest, and some for their likeness to the crystal's best. The perfect crystal was searched likewise, with 11 in DFT.", "known_errors": "This kind of calculation missed its small check against measurements. In Si, r²SCAN binds neutral O 44% and neutral B 90% more strongly than measured, and neutral Au 53% more weakly, though measurements average over sites. A weaker check of sites, mostly against images of nitride alloys, passed with 9 of 10: in eight cases in GaN, AlN and diamond (four from one experiment) r²SCAN puts the solute on the observed side of the core, as its size alone would, and in GaN it picks the dislocation that gathers more Al, but not the one that gathers more Mg. Binding energies in other hosts, and the charge levels, are unchecked. In 15 repeats, a cell with 1.8 times the atoms changed r²SCAN's binding by 0.025 eV (3%) on average, and by up to 0.08 eV (20%) for a charged dopant in GaAs. In 5, a longer line changed it by 0.016 eV (1%) on average. In 29 random cases, two searches from different seeds, one twice as wide and neither with exchanges of atoms, gave main values within 0.05 eV in 25. For a vacancy and an interstitial in SiC they differed by 0.6 and 0.7 eV (19 and 66%). In 6 cases the energy at some charge differed by over 0.1 eV, so the other charges and the levels are less sure. On 67 bindings in 14 semiconductors, r²SCAN in VASP differed by 0.024 eV (2%) on average, and at most by 0.18 eV (43%), for Cu in InP. That leaves out five in which VASP ended in another spin state, and those in which it gave no value. In 58 tests of r²SCAN, PBEsol and RPBE on small cells, these settings gave forces within 0.5% of those at 600 eV with the default cores.", "doubts": ["A charged defect's binding here includes the electrostatic potential of a charged line, which depends on the distance to the other core, and in a real crystal on its screening."], "charge": {"at_the_core": 1, "in_the_perfect_crystal": 1}, "binding_energy_eV": {"r²SCAN": 1.59, "HSE06": 1.59, "dielectric-dependent r²SCAN hybrid": 1.63}, "agreement": "All find attraction. They span 0.04 eV, or 2% of their mean size.", "by_charge": {"+3": {"r²SCAN at the core": "not calculated", "r²SCAN in the perfect crystal": "leaves holes in a band"}, "+1": {"r²SCAN at the core": "2 Ga at 1.69–1.70 Å, 0.0 μB", "r²SCAN in the perfect crystal": "1 As + 1 Ga at 1.54–1.85 Å, 0.0 μB", "binding_eV": {"r²SCAN": 1.59, "HSE06": 1.59}}, "0": {"r²SCAN at the core": "1 Ga at 1.67 Å, 1.0 μB, but not stable while the clean core is neutral, so the core itself may hold these carriers", "r²SCAN in the perfect crystal": "1 Ga + 1 As at 1.66–1.72 Å, 1.0 μB, and metastable, as freeing carriers to a band gains 0.15 eV"}, "−1": {"r²SCAN at the core": "1 Ga at 1.62 Å, 0.0 μB, but not stable while the clean core is neutral, so the core itself may hold these carriers", "r²SCAN in the perfect crystal": "1 Ga at 1.65 Å, 0.0 μB"}, "−3": {"r²SCAN at the core": "not calculated", "r²SCAN in the perfect crystal": "leaves electrons in a band"}}, "charge_levels": {"about": "Transitions between the charges that count, in eV above the perfect crystal's valence edge, so with no shallow, hydrogen-like ones. HSE06 has only the charges that r²SCAN makes stable, or nearly so, in or near its gap, at the core or in the crystal. The core's are given only within the window in which the clean core stays neutral, as judged by the clean array's bands and by opening a bond to trap two carriers.", "r²SCAN": {"crystal's_gap": 0.96, "in_the_perfect_crystal": {"+1/−1": 0.7}, "window": [0.18, 0.88], "at_the_core": "none found", "binding_eV_with_the_Fermi_level_at_the_window's_ends": [1.59, 1.22]}, "HSE06": {"crystal's_gap": 1.36, "in_the_perfect_crystal": {"+1/−1": 0.91}, "window": [0.42, 1.27], "at_the_core": "none found", "binding_eV_with_the_Fermi_level_at_the_window's_ends": [1.59, 0.88]}}, "by_place": {"about": "r²SCAN's binding at each unlike place that it relaxed, with the charge +1 there and in the perfect crystal.", "columns": ["x from the core's middle (Å)", "y", "the clean site's volume (% over the crystal's)", "nearest atoms", "binding (eV)"], "rows": [[0.1, 0.7, -0.2, "2 Ga at 1.69–1.70 Å", 1.59], [-0.7, 0.2, 2.0, "1 As at 1.54 Å", 0.64], [-0.7, -3.1, 4.0, "1 As at 1.54 Å", 0.52], [-0.7, -3.1, 3.8, "1 As at 1.54 Å", 0.5], [-2.8, -0.5, 1.3, "1 As at 1.55 Å", 0.31]]}, "structures_in_r²SCAN": {"about": "Of the main states. Atoms are given in Å from the guest, with z along the line, and at the core y normal to {111}. The crystal's nearest neighbours are 2.45 Å apart. An interstitial's clean site is the six nearest atoms of the clean cell. A Löwdin charge depends on its basis, and suits only a comparison of the two places.", "clean_core": {"period_ang": 8.02, "in_8.02_ang_of_line": {"rings_of_3_4_5_or_7_atoms": {"5": 3}, "atoms_without_their_four_usual_neighbours": {"Ga bonded to 3 As and 1 Ga": 2}}, "shortest_and_longest_bonds_ang": {"Ga–As": [2.41, 2.56], "Ga–Ga": [2.48, 2.48]}, "least_and_greatest_bond_angle_deg": [88, 129]}, "at_the_core": {"ang_from_the_core's_middle": 0.7, "side": "the extra half-plane's (compressed)", "clean_site's_Voronoi_volume_percent_over_the_crystal's": -0.2, "electron's_potential_energy_at_the_clean_site_over_the_far_atoms'_eV": 0.44, "nearest_atoms": "2 Ga at 1.69–1.70 Å", "host_atoms_that_moved_over_0.3_bonds": 0, "Lowdin_charge_e": -0.13, "moment_added_to_the_cell_muB": 0.0, "charge_correction_eV": 0.06, "atoms": ["H 0.00 0.00 0.00", "Ga 0.05 0.00 1.69", "Ga -0.05 0.00 -1.70", "As 2.18 -1.11 1.67", "As -2.18 -1.09 -1.68", "As -0.01 2.39 -1.97", "As 0.02 2.38 2.05", "As -2.03 -1.05 2.36", "As 2.02 -1.06 -2.37", "Ga 3.28 -0.25 -0.36", "Ga -3.28 -0.25 0.35", "Ga -1.14 3.16 0.07", "As -3.38 2.21 0.22", "As 3.41 2.22 -0.16", "Ga 1.82 -3.53 1.24", "Ga -1.83 -3.51 -1.30", "Ga 2.33 3.11 1.88", "As -0.55 -4.26 0.79"]}, "in_the_perfect_crystal": {"nearest_atoms": "1 As + 1 Ga at 1.54–1.85 Å", "host_atoms_that_moved_over_0.3_bonds": 0, "Lowdin_charge_e": -0.03, "moment_added_to_the_cell_muB": 0.0, "charge_correction_eV": 0.06, "atoms": ["H 0.00 0.00 0.00", "As 0.72 -0.50 -1.26", "Ga -0.89 0.63 1.49", "Ga 0.55 -2.95 -0.98", "Ga 2.97 0.47 -0.98", "Ga -0.67 0.47 -3.06", "As 0.55 -0.39 3.13", "As -3.03 -0.38 1.08", "As -0.64 2.99 1.08", "As 1.69 -3.65 1.06", "As 4.01 -0.38 1.06", "As -1.79 -3.65 -0.95", "As 2.85 2.91 -0.95", "As -2.95 -0.38 -2.95", "As -0.63 2.91 -2.95", "Ga 0.51 -2.85 3.06", "Ga 2.87 0.47 3.06", "Ga -2.94 -2.85 1.07", "Ga 1.71 3.73 1.07", "Ga -4.12 0.47 -0.96", "Ga -1.82 3.73 -0.96"]}}, "run_times": ["r²SCAN relaxation of the host alone in the dipole's cell, with a search for lower electronic states, in our DFT code (576 atoms): 48 s on one H200.", "a search of a defect's sites and shapes, with the learned potential PET-MAD, 2 runs (576 atoms): 252 to 295 s each on 16 vCPUs (Intel Xeon).", "r²SCAN relaxation of the defect in the dipole's cell, with a search for lower electronic states, in our DFT code, 10 runs (577 atoms): 49 to 259 s each on one H100.", "relaxations with a learned potential, and not DFT, 9 runs (577 atoms): 15 to 32 s each on one shared H100.", "HSE06 single point of the defect in the dipole's cell, with a search for lower electronic states, in our DFT code, 2 runs (577 atoms): 97 to 100 s each on one H100.", "HSE06 single point of the host alone in the dipole's cell, with a search for lower electronic states, in our DFT code (576 atoms): 93 s on one H100.", "r²SCAN relaxation of carriers that the clean core traps, in the dipole's cell, with a search for lower electronic states, in our DFT code, 2 runs (576 atoms): 45 to 261 s each on one H200.", "HSE06 single point of carriers that the clean core traps, in the dipole's cell, with a search for lower electronic states, in our DFT code (576 atoms): 93 s on one H200.", "dielectric-dependent r²SCAN hybrid single point of the defect in the dipole's cell, with a search for lower electronic states, in our DFT code (577 atoms): 116 s on one H200.", "dielectric-dependent r²SCAN hybrid single point of the host alone in the dipole's cell, with a search for lower electronic states, in our DFT code (576 atoms): 113 s on one H200.", "r²SCAN relaxation of the host alone in the perfect supercell, with a search for lower electronic states, in our DFT code (576 atoms): 41 s on one H100.", "r²SCAN relaxation of the defect in the perfect supercell, with a search for lower electronic states, in our DFT code, 9 runs (577 atoms): 47 to 118 s each on one H100.", "r²SCAN relaxation of the defect in the perfect supercell, with a search for lower electronic states, in our DFT code, 2 runs (577 atoms): 44 to 94 s each on one H200.", "HSE06 single point of the defect in the perfect supercell, with a search for lower electronic states, in our DFT code (577 atoms): 91 s on one H200.", "HSE06 single point of the host alone in the perfect supercell, with a search for lower electronic states, in our DFT code (576 atoms): 87 s on one H200.", "HSE06 single point of the defect in the perfect supercell, with a search for lower electronic states, in our DFT code (577 atoms): 98 s on one H100.", "dielectric-dependent r²SCAN hybrid single point of the defect in the perfect supercell, with a search for lower electronic states, in our DFT code (577 atoms): 121 s on one H100.", "dielectric-dependent r²SCAN hybrid single point of the host alone in the perfect supercell, with a search for lower electronic states, in our DFT code (576 atoms): 114 s on one H200.", "r²SCAN relaxation of the defect in the dipole's cell, with a search for lower electronic states, in our DFT code (577 atoms): 56 s on one H200."]}